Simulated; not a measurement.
{"formula": "LiYSiO4", "space_group": "P2_1/c", "property": "phonon spectrum", "method": {"name": "harmonic phonons by finite displacements in r²SCAN", "program": "The DFT code for the forces and phonopy 4.13 for the interpolation, with our own scripts for the force constants and sums", "known_error": "In our tests of r²SCAN on insulators without moments, the highest optical frequency at Γ, without any longitudinal shift, was typically 1.3% from the measured one (91 crystals) and the entropy at 298 K 1.2% (62), with nine in ten within about 6 and 4%, but one soft polar mode was 30% too low."}, "notes": ["The force constants are from frozen waves at 8 distinct wavevectors, on a superlattice that is at least 10 Å across.", "The LO–TO splitting is from Born charges and ε∞ found by perturbation theory with r²SCAN.", "The optical frequencies at Γ are without the shift of the longitudinal modes.", "The sums over the modes are given whether or not the crystal survives to each temperature, and leave out anharmonicity and thermal expansion.", "An instability between the calculated wavevectors could be missed, as could a weak one to a uniform strain.", "The Debye temperature is that of a Debye spectrum with the same mean frequency, and can lie far from the usual one, which rests on the sound waves.", "The dispersion's lines are in the reciprocal axes of the conventional cell, and run from Γ up to the wave that doubles the primitive cell. A point with * is interpolated, which is least sure for the lowest branches, and can make a real mode imaginary. At ζ = 0 the longitudinal modes have their shift for that direction.", "Wavevectors q are in the reciprocal axes of the conventional cell.", "The remaining notes are on the crystal's structure and ground state.", "The gap in r²SCAN is typically 20 to 30% too narrow, by our tests."], "values": {"has_imaginary_modes": false, "highest_frequency_cm-1": 1036, "optical_frequencies_at_gamma_cm-1": [84, 93, 138, 144, 148, 162, 172, 175, 181, 186, 188, 199, 211, 224, 227, 230, 232, 239, 239, 254, 264, 267, 268, 268, 275, 283, 283, 292, 294, 297, 315, 322, 327, 328, 337, 345, 351, 360, 362, 363, 376, 383, 387, 416, 420, 437, 460, 467, 472, 478, 483, 495, 495, 505, 508, 525, 529, 546, 548, 548, 551, 591, 600, 603, 616, 831, 834, 843, 847, 856, 872, 874, 881, 900, 905, 906, 914, 936, 950, 994, 1003], "highest_longitudinal_frequency_at_gamma_cm-1": 1036, "frequencies_at_zone_boundary_cm-1": {"q = (0, 0, 1/2)": [52, 52, 64, 64, 112, 112, 146, 146, 168, 168, 176, 176, 190, 190, 206, 206, 221, 221, 234, 234, 237, 237, 259, 259, 262, 262, 272, 272, 287, 287, 299, 299, 311, 311, 326, 326, 344, 344, 352, 352, 364, 364, 379, 379, 391, 391, 420, 420, 450, 450, 473, 473, 487, 487, 492, 492, 504, 504, 531, 531, 545, 545, 569, 569, 597, 597, 615, 615, 832, 832, 849, 849, 857, 857, 882, 882, 903, 903, 910, 910, 968, 968, 1017, 1017], "q = (0, 1/2, 0)": [87, 87, 103, 103, 123, 123, 132, 132, 153, 153, 174, 174, 190, 190, 210, 210, 234, 234, 248, 248, 249, 249, 264, 264, 273, 273, 274, 274, 286, 286, 299, 299, 305, 305, 312, 312, 335, 335, 345, 345, 371, 371, 383, 383, 399, 399, 407, 407, 436, 436, 464, 464, 470, 470, 483, 483, 506, 506, 536, 536, 551, 551, 574, 574, 593, 593, 628, 628, 836, 836, 853, 853, 875, 875, 888, 888, 903, 903, 924, 924, 939, 939, 997, 997], "q = (0, 1/2, 1/2)": [88, 88, 106, 106, 121, 121, 136, 136, 169, 169, 172, 172, 194, 194, 207, 207, 223, 223, 241, 241, 254, 254, 255, 255, 270, 270, 280, 280, 291, 291, 291, 291, 309, 309, 310, 310, 340, 340, 347, 347, 372, 372, 380, 380, 402, 402, 407, 407, 436, 436, 466, 466, 470, 470, 479, 479, 509, 509, 538, 538, 555, 555, 567, 567, 594, 594, 626, 626, 836, 836, 851, 851, 870, 870, 887, 887, 907, 907, 913, 913, 958, 958, 992, 992], "q = (1/2, 0, 0)": [98, 99, 113, 117, 118, 120, 150, 153, 157, 161, 176, 178, 196, 198, 202, 204, 207, 227, 229, 240, 247, 249, 253, 270, 276, 281, 283, 283, 291, 291, 299, 299, 312, 316, 319, 331, 339, 346, 348, 351, 368, 370, 373, 375, 383, 392, 423, 430, 448, 450, 461, 468, 468, 476, 485, 496, 516, 522, 528, 531, 554, 559, 572, 573, 577, 578, 600, 605, 835, 836, 841, 842, 860, 865, 866, 868, 918, 924, 929, 945, 945, 947, 1007, 1035], "q = (1/2, 0, 1/2)": [101, 101, 119, 119, 131, 131, 148, 148, 169, 169, 179, 179, 188, 188, 197, 197, 202, 202, 242, 242, 247, 247, 254, 254, 270, 270, 284, 284, 289, 289, 310, 310, 325, 325, 328, 328, 342, 342, 348, 348, 371, 371, 373, 373, 387, 387, 431, 431, 444, 444, 469, 469, 473, 473, 487, 487, 511, 511, 535, 535, 547, 547, 574, 574, 585, 585, 599, 599, 836, 836, 842, 842, 861, 861, 867, 867, 924, 924, 931, 931, 954, 954, 1019, 1019], "q = (1/2, 1/2, 0)": [117, 117, 127, 127, 131, 131, 150, 150, 153, 153, 177, 177, 204, 204, 215, 215, 221, 221, 237, 237, 258, 258, 264, 264, 272, 272, 283, 283, 293, 293, 299, 299, 314, 314, 322, 322, 339, 339, 344, 344, 372, 372, 373, 373, 425, 425, 428, 428, 439, 439, 448, 448, 463, 463, 480, 480, 520, 520, 528, 528, 543, 543, 559, 559, 594, 594, 609, 609, 841, 841, 844, 844, 869, 869, 872, 872, 928, 928, 936, 936, 972, 972, 978, 978], "q = (1/2, 1/2, 1/2)": [118, 118, 128, 128, 130, 130, 153, 153, 155, 155, 181, 181, 201, 201, 211, 211, 220, 220, 238, 238, 254, 254, 268, 268, 277, 277, 287, 287, 292, 292, 299, 299, 310, 310, 327, 327, 330, 330, 345, 345, 373, 373, 375, 375, 424, 424, 426, 426, 444, 444, 444, 444, 463, 463, 481, 481, 520, 520, 526, 526, 545, 545, 558, 558, 596, 596, 608, 608, 842, 842, 844, 844, 865, 865, 873, 873, 929, 929, 945, 945, 963, 963, 980, 980]}, "dispersion_cm-1": {"(ζ, 0, 0)": {"ζ = 0": [0, 0, 0, 84, 93, 138, 144, 148, 162, 172, 176, 181, 186, 188, 199, 211, 224, 227, 230, 232, 239, 239, 255, 264, 268, 268, 275, 283, 283, 285, 294, 294, 315, 319, 322, 327, 337, 345, 351, 354, 362, 363, 376, 383, 387, 410, 416, 421, 437, 460, 467, 472, 478, 484, 495, 495, 505, 510, 525, 529, 546, 548, 551, 576, 591, 600, 603, 616, 831, 834, 843, 848, 856, 872, 874, 881, 900, 906, 914, 922, 950, 994, 1003, 1035], "ζ = 1/4*": [63, 66, 92, 111, 122, 136, 146, 159, 162, 165, 167, 177, 182, 194, 199, 205, 212, 226, 228, 230, 245, 247, 261, 265, 269, 271, 276, 281, 286, 291, 293, 301, 312, 317, 327, 329, 337, 344, 349, 357, 365, 366, 369, 385, 387, 392, 426, 430, 440, 440, 470, 472, 473, 481, 488, 501, 511, 512, 530, 531, 542, 557, 562, 576, 583, 591, 604, 608, 830, 836, 845, 846, 853, 866, 873, 879, 910, 917, 923, 925, 947, 976, 1002, 1035], "ζ = 1/2": [98, 99, 113, 117, 118, 120, 150, 153, 157, 161, 176, 178, 196, 198, 202, 204, 207, 227, 229, 240, 247, 249, 253, 270, 276, 281, 283, 283, 291, 291, 299, 299, 312, 316, 319, 331, 339, 346, 348, 351, 368, 370, 373, 375, 383, 392, 423, 430, 448, 450, 461, 468, 468, 476, 485, 496, 516, 522, 528, 531, 554, 559, 572, 573, 577, 578, 600, 605, 835, 836, 841, 842, 860, 865, 866, 868, 918, 924, 929, 945, 945, 947, 1007, 1035]}, "(0, ζ, 0)": {"ζ = 0": [0, 0, 0, 84, 93, 138, 144, 148, 162, 172, 175, 181, 186, 188, 201, 212, 224, 230, 232, 239, 239, 246, 254, 264, 267, 268, 268, 275, 283, 283, 292, 294, 297, 317, 327, 328, 331, 337, 345, 351, 360, 362, 365, 376, 383, 387, 416, 421, 437, 461, 472, 478, 483, 493, 495, 505, 508, 525, 528, 546, 548, 548, 551, 564, 591, 600, 603, 631, 831, 834, 847, 855, 872, 874, 881, 887, 900, 905, 914, 936, 939, 950, 1000, 1003], "ζ = 1/4*": [46, 57, 87, 98, 102, 125, 133, 148, 150, 169, 176, 182, 190, 191, 198, 220, 223, 234, 236, 243, 250, 256, 256, 262, 268, 269, 272, 277, 280, 283, 293, 296, 298, 309, 319, 323, 333, 337, 341, 349, 365, 366, 376, 378, 388, 399, 409, 416, 439, 456, 463, 472, 478, 483, 491, 496, 509, 510, 520, 542, 545, 559, 564, 567, 591, 596, 614, 633, 833, 836, 849, 855, 873, 874, 884, 887, 902, 904, 916, 934, 936, 946, 998, 1000], "ζ = 1/2": [87, 87, 103, 103, 123, 123, 132, 132, 153, 153, 174, 174, 190, 190, 210, 210, 234, 234, 248, 248, 249, 249, 264, 264, 273, 273, 274, 274, 286, 286, 299, 299, 305, 305, 312, 312, 335, 335, 345, 345, 371, 371, 383, 383, 399, 399, 407, 407, 436, 436, 464, 464, 470, 470, 483, 483, 506, 506, 536, 536, 551, 551, 574, 574, 593, 593, 628, 628, 836, 836, 853, 853, 875, 875, 888, 888, 903, 903, 924, 924, 939, 939, 997, 997]}, "(0, 0, ζ)": {"ζ = 0": [0, 0, 0, 84, 93, 138, 144, 150, 162, 172, 175, 181, 186, 188, 199, 211, 224, 227, 230, 238, 239, 239, 255, 264, 268, 268, 270, 275, 283, 283, 293, 294, 315, 319, 322, 327, 337, 345, 351, 358, 362, 363, 371, 383, 387, 410, 416, 421, 437, 460, 467, 472, 478, 484, 495, 500, 505, 512, 525, 529, 546, 548, 551, 591, 591, 603, 608, 616, 831, 834, 843, 849, 856, 874, 878, 881, 900, 905, 906, 914, 950, 994, 1003, 1022], "ζ = 1/4*": [29, 31, 59, 77, 84, 140, 146, 154, 155, 163, 179, 186, 186, 190, 196, 212, 223, 224, 232, 234, 237, 240, 257, 261, 265, 267, 270, 273, 282, 291, 291, 297, 315, 315, 323, 327, 339, 347, 349, 356, 363, 363, 373, 383, 385, 403, 417, 421, 442, 457, 469, 476, 478, 486, 494, 497, 503, 509, 528, 530, 545, 547, 556, 583, 593, 601, 611, 616, 831, 833, 845, 849, 856, 865, 881, 882, 901, 905, 907, 913, 955, 983, 1010, 1021], "ζ = 1/2": [52, 52, 64, 64, 112, 112, 146, 146, 168, 168, 176, 176, 190, 190, 206, 206, 221, 221, 234, 234, 237, 237, 259, 259, 262, 262, 272, 272, 287, 287, 299, 299, 311, 311, 326, 326, 344, 344, 352, 352, 364, 364, 379, 379, 391, 391, 420, 420, 450, 450, 473, 473, 487, 487, 492, 492, 504, 504, 531, 531, 545, 545, 569, 569, 597, 597, 615, 615, 832, 832, 849, 849, 857, 857, 882, 882, 903, 903, 910, 910, 968, 968, 1017, 1017]}}, "density_of_states": {"bin_width_cm-1": 100, "percent_of_modes": [3, 14, 20, 16, 13, 12, 2, 0, 10, 8, 1]}, "mean_frequency_cm-1": 444, "mean_frequency_by_element_cm-1": {"Li": 391, "Y": 197, "Si": 590, "O": 483}, "debye_temperature_of_the_mean_frequency_K": 852, "widest_gap_cm-1": 197, "branch_groups": [{"branches": 68, "range_cm-1": [0, 633], "kinetic_energy_percent": {"O": 55, "Y": 18, "Li": 18, "Si": 10}}, {"branches": 8, "range_cm-1": [830, 890], "kinetic_energy_percent": {"O": 78, "Si": 21}}, {"branches": 8, "range_cm-1": [900, 1036], "kinetic_energy_percent": {"O": 56, "Si": 44}}], "zero_point_energy_meV_per_atom": 82.6, "vibrational_free_energy_meV_per_atom": {"50 K": 83, "100 K": 82, "200 K": 75, "298 K": 63, "600 K": -9, "1000 K": -157}, "vibrational_entropy_J_per_K_mol_atoms": {"50 K": 0.6, "100 K": 2.9, "200 K": 9.4, "298 K": 15.4, "600 K": 29.4, "1000 K": 41.3}, "isochoric_heat_capacity_J_per_K_mol_atoms": {"50 K": 1.6, "100 K": 5.8, "200 K": 13.0, "298 K": 17.2, "600 K": 22.2, "1000 K": 23.9}, "isochoric_specific_heat_at_298_K_J_per_g_K": 0.64, "mean_on_site_force_constant_N_per_m": {"Li": 68, "Y": 255, "Si": 740, "O": 281}, "rms_displacement_along_one_axis_at_298_K_Å": {"Li": 0.11, "Y": 0.065, "Si": 0.064, "O": 0.081}, "rms_displacement_along_one_axis_at_0_K_Å": {"Li": 0.083, "Y": 0.035, "Si": 0.041, "O": 0.055}, "rms_displacement_by_axis_at_298_K_Å": {"Li": {"a": 0.116, "b": 0.091, "c": 0.124}, "Y": {"a": 0.064, "b": 0.066, "c": 0.065}, "Si": {"a": 0.06, "b": 0.069, "c": 0.063}, "O": {"a": 0.08, "b": 0.08, "c": 0.082}}}, "structure": {"cell": {"a": 5.405, "b": 6.181, "c": 10.835, "beta": 113.59}, "sites": [["Li", "4e", 0.0799, 0.1337, 0.4305], ["Y", "4e", 0.4465, 0.6177, 0.6523], ["Si", "4e", 0.0947, 0.6512, 0.3588], ["O", "4e", 0.1843, 0.6633, 0.9747], ["O", "4e", 0.2252, 0.0713, 0.9447], ["O", "4e", 0.2312, 0.1402, 0.2236], ["O", "4e", 0.2393, 0.6613, 0.2518]], "relaxed_in": "r²SCAN", "starting_structure": "a calculated one from the Materials Project"}, "ground_state": {"method": "r²SCAN", "program": "dft", "energy_above_hull_meV_per_atom": 0, "magnetic_order": "none"}, "notes_on_the_results": {"notes": ["The zone's boundary is listed only where a wave doubles the cell. The softest mode there has 51% of its kinetic energy on Y, 32% on O and 14% on Si."]}, "run_times": {"this_property": ["r²SCAN single point (28 atoms, 32 k-points): 17 s on 4 vCPUs (AMD EPYC).", "r²SCAN single point, 189 runs: from 6 s (28 atoms, 32 k-points) to 22 s (56 atoms, 16 k-points) on 16 vCPUs, summing to 43 min.", "r²SCAN DFPT permittivity and Born charges with their ground state (28 atoms, 30 k-points, further k-points of its own for the field's response): 26 s on 16 vCPUs (AMD EPYC).", "phonopy, phonon spectrum and thermal properties from given force constants (28 atoms): 9 s on 4 vCPUs (AMD EPYC).", "phonopy, phonon density of states from given force constants (28 atoms): 4 s on 4 vCPUs (AMD EPYC).", "phonopy, phonon dispersion from given force constants (28 atoms): 2 s on 4 vCPUs (AMD EPYC).", "Together these used 12 vCPU-hours."]}}